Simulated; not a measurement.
{"formula": "Cu14InGa", "space_group": "P4/mmm", "property": "plasma frequency and Fermi velocity", "method": {"name": "r²SCAN", "program": "The DFT code and BoltzTraP2 26.3.1", "known_error": "In our tests on 28 metals, its plasma frequencies missed the measured ones by 13% in the median and were mostly too high, most of all in the magnets Fe and FeSn, at 1.7 and 2.6 times the measured."}, "notes": ["BoltzTraP2 interpolated the bands from 12025 irreducible k-points. The sums over the Fermi surface are at 300 K, without spin–orbit coupling. The plasma frequency is Drude's, unscreened. All electrons are taken to have one mean free path λ, which isn't calculated. Correlations that make electrons heavier are left out."], "structure": {"cell": {"a": 5.233, "c": 7.144}, "sites": [["Cu", "1a", 0, 0, 0], ["Cu", "1c", 0.5, 0.5, 0], ["Cu", "2e", 0, 0.5, 0.5], ["Cu", "2f", 0, 0.5, 0], ["Cu", "8r", 0.2548, 0.2548, 0.2387], ["In", "1b", 0, 0, 0.5], ["Ga", "1d", 0.5, 0.5, 0.5]], "relaxed_in": "r²SCAN", "starting_structure": "a calculated one from the Alexandria database"}, "values": {"plasma_frequency_eV": 7.62, "rms_fermi_velocity_1e5_m_per_s": 9.66, "resistivity_times_mean_free_path_1e-16_ohm_m2": 8.49, "lowest_plasma_frequency_eV": 7.61, "highest_plasma_frequency_eV": 7.63, "resistivity_times_mean_free_path_along_best_axis_1e-16_ohm_m2": 8.34, "resistivity_times_mean_free_path_along_worst_axis_1e-16_ohm_m2": 8.8}, "ground_state": {"method": "r²SCAN", "program": "dft", "energy_above_hull_meV_per_atom": 29, "magnetic_order": "none"}, "notes_on_the_results": {"notes": ["The plasma frequency is 7.61 eV in the ab plane and 7.63 along c, with a root mean square of 7.62. On their own k-mesh, these sums have 0.29 states per eV and atom at the Fermi level.", "The resistivity times λ is 8.34 × 10⁻¹⁶ Ω m² in the ab plane and 8.80 along c, with a harmonic mean of 8.49."]}, "run_times": {"this_property": ["r²SCAN single point with band energies, 47 runs (16 atoms, 216 k-points): from 20 s (bands at 50 k-points) to 94 s (bands at 523 k-points) on 16 vCPUs, summing to 42 min.", "BoltzTraP2, band interpolation and Boltzmann transport, 5 runs (16 atoms): from 13 s (8 bands, 50 irreducible k-points) to 46 s (10 bands, 1,710 irreducible k-points) on 4 vCPUs (AMD EPYC), summing to 1.9 min.", "BoltzTraP2, band interpolation and Boltzmann transport, 2 runs (16 atoms): 99 s (9 bands, 4,446 irreducible k-points) and 11 min (10 bands, 12,025 irreducible k-points) on 32 vCPUs (AMD EPYC).", "Together these used 18 vCPU-hours."]}}